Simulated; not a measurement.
{"formula": "KPrP4O12", "space_group": "P2_1", "property": "infrared spectrum", "method": {"name": "r²SCAN, from the harmonic vibrations at Γ and the Born charges", "program": "our DFT code", "known_error": "In our tests of r²SCAN on 200 measured infrared and Raman lines of 41 crystals, half of the frequencies were within 1.6% and nine in ten within 7%, soft ones worst, but no intensity was compared with a measurement; none of those tests used our PAW files with 4f in the core."}, "notes": ["By symmetry, the optical modes are 53A + 52B, seen in both Raman and infrared spectra.", "Only a few kinds of bond are examined in naming a mode's motion, so it may also stretch others.", "The lines are at their harmonic, transverse frequencies. Stability away from Γ wasn't calculated. Intensities are areas, averaged over directions and for a mole of the formula as it's written. A relative one has the largest as 100. Brackets give the direction of the field that is absorbed. Only the main shares of the kinetic energy are given.", "The remaining notes are on the crystal's structure and ground state.", "Pr is calculated as trivalent, with its 4f electrons held in the core, so their moment and levels are left out. Its PAW file is pslibrary's, regenerated with an added f projector that was set by agreement with VASP.", "Pr's filled 4f level can really lie above the anions' bands, and narrow the gap greatly.", "The gap in r²SCAN is usually too narrow, unless a real 4f level lies inside it."], "caution": "Some of these results are doubtful; see the notes after them.", "structure": {"cell": {"a": 7.317, "b": 8.514, "c": 8.06, "beta": 92.02}, "sites": [["K", "2a", 0.2301, -0.0111, 0.2797], ["Pr", "2a", 0.2654, 0.3043, 0.7573], ["P", "2a", 0.0664, 0.9275, 0.9001], ["P", "2a", 0.1223, 0.5577, 0.3965], ["P", "2a", 0.3972, 0.7268, 0.8946], ["P", "2a", 0.4983, 0.9521, 0.6196], ["O", "2a", 0.039, 0.7113, 0.3495], ["O", "2a", 0.0442, 0.423, 0.2742], ["O", "2a", 0.0621, 0.3956, 0.9646], ["O", "2a", 0.1097, 0.5, 0.5697], ["O", "2a", 0.1848, 0.0681, 0.9253], ["O", "2a", 0.1869, 0.7737, 0.8698], ["O", "2a", 0.3304, 0.0512, 0.612], ["O", "2a", 0.3312, 0.5653, 0.3456], ["O", "2a", 0.417, 0.5674, 0.822], ["O", "2a", 0.4592, 0.7567, 0.0699], ["O", "2a", 0.4707, 0.3505, 0.5273], ["O", "2a", 0.4916, 0.3501, 0.2145]], "relaxed_in": "r²SCAN", "starting_structure": "a measured one from the Crystallography Open Database"}, "values": {"infrared_active_lines": 105, "strongest_line_cm-1": 897, "its_intensity_km_per_mol": 1461, "total_intensity_km_per_mol": 13318, "highest_polar_longitudinal_frequency_cm-1": 1328, "lines": [{"frequency_cm-1": 66, "symmetry": "A (∥ b)", "relative_intensity": 0, "raman_active": true, "kinetic_energy": "O 41%, K 29%, P 20%"}, {"frequency_cm-1": 67, "symmetry": "B (⊥ b)", "relative_intensity": 0, "raman_active": true, "kinetic_energy": "K 55%, O 38%"}, {"frequency_cm-1": 70, "symmetry": "B (⊥ b)", "relative_intensity": 0, "raman_active": true, "kinetic_energy": "O 56%, K 33%"}, {"frequency_cm-1": 71, "symmetry": "A (∥ b)", "relative_intensity": 0, "raman_active": true, "kinetic_energy": "K 56%, O 26%"}, {"frequency_cm-1": 83, "symmetry": "A (∥ b)", "relative_intensity": 0, "raman_active": true, "kinetic_energy": "O 54%, P 22%, K 21%"}, {"frequency_cm-1": 86, "symmetry": "B (⊥ b)", "relative_intensity": 0, "raman_active": true, "kinetic_energy": "O 61%, Pr 17%, P 17%"}, {"frequency_cm-1": 92, "symmetry": "A (∥ b)", "relative_intensity": 0, "raman_active": true, "kinetic_energy": "O 71%"}, {"frequency_cm-1": 96, "symmetry": "B (⊥ b)", "relative_intensity": 0, "raman_active": true, "kinetic_energy": "O 86%"}, {"frequency_cm-1": 101, "symmetry": "A (∥ b)", "relative_intensity": 0, "raman_active": true, "kinetic_energy": "O 47%, Pr 27%, K 20%"}, {"frequency_cm-1": 111, "symmetry": "B (⊥ b)", "relative_intensity": 0, "raman_active": true, "kinetic_energy": "O 41%, K 38%"}, {"frequency_cm-1": 114, "symmetry": "A (∥ b)", "relative_intensity": 0, "raman_active": true, "kinetic_energy": "O 47%, Pr 23%, K 20%"}, {"frequency_cm-1": 120, "symmetry": "A (∥ b)", "relative_intensity": 0, "raman_active": true, "kinetic_energy": "O 60%, P 22%"}, {"frequency_cm-1": 123, "symmetry": "B (⊥ b)", "relative_intensity": 0, "raman_active": true, "kinetic_energy": "O 66%, P 18%, Pr 15%"}, {"frequency_cm-1": 129, "symmetry": "B (⊥ b)", "relative_intensity": 0, "raman_active": true, "kinetic_energy": "O 54%, K 21%, Pr 15%"}, {"frequency_cm-1": 138, "symmetry": "B (⊥ b)", "relative_intensity": 2, "raman_active": true, "kinetic_energy": "K 50%, O 26%, Pr 16%"}, {"frequency_cm-1": 139, "symmetry": "A (∥ b)", "relative_intensity": 2, "raman_active": true, "kinetic_energy": "O 36%, K 28%, Pr 27%"}, {"frequency_cm-1": 144, "symmetry": "A (∥ b)", "relative_intensity": 0, "raman_active": true, "kinetic_energy": "K 47%, Pr 25%, O 21%"}, {"frequency_cm-1": 145, "symmetry": "B (⊥ b)", "relative_intensity": 4, "raman_active": true, "kinetic_energy": "O 45%, Pr 20%, P 19%"}, {"frequency_cm-1": 151, "symmetry": "A (∥ b)", "relative_intensity": 0, "raman_active": true, "kinetic_energy": "O 49%, K 22%, P 20%"}, {"frequency_cm-1": 154, "symmetry": "B (⊥ b)", "relative_intensity": 5, "raman_active": true, "kinetic_energy": "K 59%, O 30%"}, {"frequency_cm-1": 157, "symmetry": "A (∥ b)", "relative_intensity": 0, "raman_active": true, "kinetic_energy": "O 63%, P 22%"}, {"frequency_cm-1": 163, "symmetry": "A (∥ b)", "relative_intensity": 0, "raman_active": true, "kinetic_energy": "O 58%, Pr 31%"}, {"frequency_cm-1": 165, "symmetry": "B (⊥ b)", "relative_intensity": 4, "raman_active": true, "kinetic_energy": "Pr 58%, O 33%"}, {"frequency_cm-1": 171, "symmetry": "A (∥ b)", "relative_intensity": 12, "raman_active": true, "kinetic_energy": "O 55%, Pr 31%"}, {"frequency_cm-1": 176, "symmetry": "A (∥ b)", "relative_intensity": 0, "raman_active": true, "kinetic_energy": "O 54%, Pr 19%"}, {"frequency_cm-1": 176, "symmetry": "B (⊥ b)", "relative_intensity": 4, "raman_active": true, "kinetic_energy": "O 62%, Pr 20%, P 17%"}, {"frequency_cm-1": 189, "symmetry": "B (⊥ b)", "relative_intensity": 8, "raman_active": true, "kinetic_energy": "O 60%, Pr 20%, P 19%"}, {"frequency_cm-1": 196, "symmetry": "B (⊥ b)", "relative_intensity": 3, "raman_active": true, "kinetic_energy": "O 77%"}, {"frequency_cm-1": 196, "symmetry": "A (∥ b)", "relative_intensity": 0, "raman_active": true, "kinetic_energy": "O 81%"}, {"frequency_cm-1": 205, "symmetry": "B (⊥ b)", "relative_intensity": 6, "raman_active": true, "kinetic_energy": "O 73%, P 17%"}, {"frequency_cm-1": 209, "symmetry": "A (∥ b)", "relative_intensity": 0, "raman_active": true, "kinetic_energy": "O 73%, P 20%"}, {"frequency_cm-1": 220, "symmetry": "B (⊥ b)", "relative_intensity": 2, "raman_active": true, "kinetic_energy": "O 74%, P 20%"}, {"frequency_cm-1": 221, "symmetry": "A (∥ b)", "relative_intensity": 0, "raman_active": true, "kinetic_energy": "O 78%"}, {"frequency_cm-1": 236, "symmetry": "A (∥ b)", "relative_intensity": 7, "raman_active": true, "kinetic_energy": "O 83%"}, {"frequency_cm-1": 243, "symmetry": "B (⊥ b)", "relative_intensity": 0, "raman_active": true, "kinetic_energy": "O 91%"}, {"frequency_cm-1": 265, "symmetry": "A (∥ b)", "relative_intensity": 0, "raman_active": true, "kinetic_energy": "O 81%, P 18%"}, {"frequency_cm-1": 268, "symmetry": "B (⊥ b)", "relative_intensity": 2, "raman_active": true, "kinetic_energy": "O 82%, P 16%"}, {"frequency_cm-1": 269, "symmetry": "A (∥ b)", "relative_intensity": 0, "raman_active": true, "kinetic_energy": "O 97%"}, {"frequency_cm-1": 278, "symmetry": "B (⊥ b)", "relative_intensity": 0, "raman_active": true, "kinetic_energy": "O 85%"}, {"frequency_cm-1": 309, "symmetry": "B (⊥ b)", "relative_intensity": 3, "raman_active": true, "kinetic_energy": "O 96%"}, {"frequency_cm-1": 313, "symmetry": "A (∥ b)", "relative_intensity": 0, "raman_active": true, "kinetic_energy": "O 91%"}, {"frequency_cm-1": 320, "symmetry": "A (∥ b)", "relative_intensity": 0, "raman_active": true, "kinetic_energy": "O 92%"}, {"frequency_cm-1": 326, "symmetry": "B (⊥ b)", "relative_intensity": 1, "raman_active": true, "kinetic_energy": "O 87%"}, {"frequency_cm-1": 327, "symmetry": "A (∥ b)", "relative_intensity": 1, "raman_active": true, "kinetic_energy": "O 92%"}, {"frequency_cm-1": 330, "symmetry": "B (⊥ b)", "relative_intensity": 0, "raman_active": true, "kinetic_energy": "O 86%"}, {"frequency_cm-1": 340, "symmetry": "A (∥ b)", "relative_intensity": 0, "raman_active": true, "kinetic_energy": "O 91%"}, {"frequency_cm-1": 344, "symmetry": "B (⊥ b)", "relative_intensity": 0, "raman_active": true, "kinetic_energy": "O 88%"}, {"frequency_cm-1": 366, "symmetry": "A (∥ b)", "relative_intensity": 0, "raman_active": true, "kinetic_energy": "O 83%, P 17%"}, {"frequency_cm-1": 370, "symmetry": "B (⊥ b)", "relative_intensity": 4, "raman_active": true, "kinetic_energy": "O 81%, P 19%"}, {"frequency_cm-1": 390, "symmetry": "A (∥ b)", "relative_intensity": 0, "raman_active": true, "kinetic_energy": "O 78%, P 21%"}, {"frequency_cm-1": 396, "symmetry": "B (⊥ b)", "relative_intensity": 1, "raman_active": true, "kinetic_energy": "O 78%, P 22%"}, {"frequency_cm-1": 400, "symmetry": "A (∥ b)", "relative_intensity": 0, "raman_active": true, "kinetic_energy": "O 95%"}, {"frequency_cm-1": 400, "symmetry": "B (⊥ b)", "relative_intensity": 1, "raman_active": true, "kinetic_energy": "O 91%"}, {"frequency_cm-1": 427, "symmetry": "A (∥ b)", "relative_intensity": 0, "raman_active": true, "kinetic_energy": "O 80%, P 20%"}, {"frequency_cm-1": 430, "symmetry": "B (⊥ b)", "relative_intensity": 16, "raman_active": true, "kinetic_energy": "O 77%, P 22%"}, {"frequency_cm-1": 449, "symmetry": "B (⊥ b)", "relative_intensity": 3, "raman_active": true, "kinetic_energy": "O 78%, P 21%"}, {"frequency_cm-1": 451, "symmetry": "A (∥ b)", "relative_intensity": 1, "raman_active": true, "kinetic_energy": "O 77%, P 23%"}, {"frequency_cm-1": 468, "symmetry": "A (∥ b)", "relative_intensity": 0, "raman_active": true, "kinetic_energy": "O 69%, P 31%"}, {"frequency_cm-1": 470, "symmetry": "B (⊥ b)", "relative_intensity": 47, "raman_active": true, "kinetic_energy": "O 70%, P 30%"}, {"frequency_cm-1": 482, "symmetry": "A (∥ b)", "relative_intensity": 12, "raman_active": true, "kinetic_energy": "O 73%, P 26%"}, {"frequency_cm-1": 490, "symmetry": "B (⊥ b)", "relative_intensity": 4, "raman_active": true, "kinetic_energy": "O 78%, P 21%"}, {"frequency_cm-1": 494, "symmetry": "A (∥ b)", "relative_intensity": 6, "raman_active": true, "kinetic_energy": "O 69%, P 30%"}, {"frequency_cm-1": 502, "symmetry": "B (⊥ b)", "relative_intensity": 4, "raman_active": true, "kinetic_energy": "O 69%, P 30%"}, {"frequency_cm-1": 526, "symmetry": "B (⊥ b)", "relative_intensity": 12, "raman_active": true, "kinetic_energy": "O 76%, P 24%"}, {"frequency_cm-1": 528, "symmetry": "A (∥ b)", "relative_intensity": 0, "raman_active": true, "kinetic_energy": "O 66%, P 33%"}, {"frequency_cm-1": 531, "symmetry": "A (∥ b)", "relative_intensity": 4, "raman_active": true, "kinetic_energy": "O 79%, P 21%"}, {"frequency_cm-1": 534, "symmetry": "B (⊥ b)", "relative_intensity": 14, "raman_active": true, "kinetic_energy": "O 68%, P 32%"}, {"frequency_cm-1": 536, "symmetry": "B (⊥ b)", "relative_intensity": 14, "raman_active": true, "kinetic_energy": "O 71%, P 29%"}, {"frequency_cm-1": 553, "symmetry": "A (∥ b)", "relative_intensity": 0, "raman_active": true, "kinetic_energy": "O 73%, P 26%"}, {"frequency_cm-1": 560, "symmetry": "A (∥ b)", "relative_intensity": 0, "raman_active": true, "kinetic_energy": "O 71%, P 28%"}, {"frequency_cm-1": 564, "symmetry": "B (⊥ b)", "relative_intensity": 3, "raman_active": true, "kinetic_energy": "O 78%, P 22%"}, {"frequency_cm-1": 587, "symmetry": "A (∥ b)", "relative_intensity": 2, "raman_active": true, "kinetic_energy": "O 77%, P 23%"}, {"frequency_cm-1": 590, "symmetry": "B (⊥ b)", "relative_intensity": 1, "raman_active": true, "kinetic_energy": "O 78%, P 22%"}, {"frequency_cm-1": 663, "symmetry": "A (∥ b)", "relative_intensity": 1, "raman_active": true, "kinetic_energy": "P 55%, O 45%"}, {"frequency_cm-1": 672, "symmetry": "B (⊥ b)", "relative_intensity": 2, "raman_active": true, "kinetic_energy": "P 54%, O 46%"}, {"frequency_cm-1": 713, "symmetry": "A (∥ b)", "relative_intensity": 0, "raman_active": true, "kinetic_energy": "P 51%, O 49%"}, {"frequency_cm-1": 718, "symmetry": "B (⊥ b)", "relative_intensity": 0, "raman_active": true, "kinetic_energy": "O 51%, P 49%"}, {"frequency_cm-1": 738, "symmetry": "A (∥ b)", "relative_intensity": 11, "raman_active": true, "kinetic_energy": "P 50%, O 49%"}, {"frequency_cm-1": 749, "symmetry": "B (⊥ b)", "relative_intensity": 4, "raman_active": true, "kinetic_energy": "O 50%, P 50%"}, {"frequency_cm-1": 778, "symmetry": "A (∥ b)", "relative_intensity": 5, "raman_active": true, "kinetic_energy": "P 74%, O 26%", "motion": "stretches P–O"}, {"frequency_cm-1": 785, "symmetry": "B (⊥ b)", "relative_intensity": 8, "raman_active": true, "kinetic_energy": "P 73%, O 27%", "motion": "stretches P–O"}, {"frequency_cm-1": 896, "symmetry": "A (∥ b)", "relative_intensity": 0, "raman_active": true, "kinetic_energy": "O 86%", "motion": "stretches P–O"}, {"frequency_cm-1": 897, "symmetry": "B (⊥ b)", "relative_intensity": 100, "raman_active": true, "kinetic_energy": "O 86%", "motion": "stretches P–O"}, {"frequency_cm-1": 1005, "symmetry": "B (⊥ b)", "relative_intensity": 60, "raman_active": true, "kinetic_energy": "O 76%, P 24%", "motion": "stretches P–O"}, {"frequency_cm-1": 1007, "symmetry": "A (∥ b)", "relative_intensity": 75, "raman_active": true, "kinetic_energy": "O 77%, P 23%", "motion": "stretches P–O"}, {"frequency_cm-1": 1025, "symmetry": "B (⊥ b)", "relative_intensity": 72, "raman_active": true, "kinetic_energy": "O 81%, P 19%", "motion": "stretches P–O"}, {"frequency_cm-1": 1040, "symmetry": "A (∥ b)", "relative_intensity": 3, "raman_active": true, "kinetic_energy": "O 80%, P 20%", "motion": "stretches P–O"}, {"frequency_cm-1": 1071, "symmetry": "A (∥ b)", "relative_intensity": 2, "raman_active": true, "kinetic_energy": "O 95%", "motion": "stretches P–O"}, {"frequency_cm-1": 1073, "symmetry": "B (⊥ b)", "relative_intensity": 0, "raman_active": true, "kinetic_energy": "O 100%", "motion": "stretches P–O"}, {"frequency_cm-1": 1078, "symmetry": "B (⊥ b)", "relative_intensity": 40, "raman_active": true, "kinetic_energy": "O 69%, P 31%", "motion": "stretches P–O"}, {"frequency_cm-1": 1083, "symmetry": "A (∥ b)", "relative_intensity": 4, "raman_active": true, "kinetic_energy": "O 75%, P 25%", "motion": "stretches P–O"}, {"frequency_cm-1": 1117, "symmetry": "B (⊥ b)", "relative_intensity": 1, "raman_active": true, "kinetic_energy": "O 80%, P 20%", "motion": "stretches P–O"}, {"frequency_cm-1": 1123, "symmetry": "A (∥ b)", "relative_intensity": 2, "raman_active": true, "kinetic_energy": "O 79%, P 21%", "motion": "stretches P–O"}, {"frequency_cm-1": 1128, "symmetry": "A (∥ b)", "relative_intensity": 0, "raman_active": true, "kinetic_energy": "O 77%, P 23%", "motion": "stretches P–O"}, {"frequency_cm-1": 1130, "symmetry": "B (⊥ b)", "relative_intensity": 19, "raman_active": true, "kinetic_energy": "O 77%, P 23%", "motion": "stretches P–O"}, {"frequency_cm-1": 1173, "symmetry": "B (⊥ b)", "relative_intensity": 0, "raman_active": true, "kinetic_energy": "O 69%, P 31%", "motion": "stretches P–O"}, {"frequency_cm-1": 1179, "symmetry": "A (∥ b)", "relative_intensity": 2, "raman_active": true, "kinetic_energy": "O 72%, P 28%", "motion": "stretches P–O"}, {"frequency_cm-1": 1215, "symmetry": "A (∥ b)", "relative_intensity": 0, "raman_active": true, "kinetic_energy": "O 56%, P 44%", "motion": "stretches P–O"}, {"frequency_cm-1": 1224, "symmetry": "A (∥ b)", "relative_intensity": 9, "raman_active": true, "kinetic_energy": "O 55%, P 45%", "motion": "stretches P–O"}, {"frequency_cm-1": 1233, "symmetry": "B (⊥ b)", "relative_intensity": 92, "raman_active": true, "kinetic_energy": "O 56%, P 44%", "motion": "stretches P–O"}, {"frequency_cm-1": 1235, "symmetry": "A (∥ b)", "relative_intensity": 18, "raman_active": true, "kinetic_energy": "O 55%, P 45%", "motion": "stretches P–O"}, {"frequency_cm-1": 1250, "symmetry": "B (⊥ b)", "relative_intensity": 7, "raman_active": true, "kinetic_energy": "O 55%, P 45%", "motion": "stretches P–O"}, {"frequency_cm-1": 1250, "symmetry": "A (∥ b)", "relative_intensity": 88, "raman_active": true, "kinetic_energy": "O 53%, P 47%", "motion": "stretches P–O"}, {"frequency_cm-1": 1253, "symmetry": "B (⊥ b)", "relative_intensity": 58, "raman_active": true, "kinetic_energy": "O 55%, P 45%", "motion": "stretches P–O"}, {"frequency_cm-1": 1326, "symmetry": "B (⊥ b)", "relative_intensity": 2, "raman_active": true, "kinetic_energy": "O 56%, P 44%", "motion": "stretches P–O"}]}, "ground_state": {"method": "r²SCAN", "program": "our DFT code", "energy_above_hull_meV_per_atom": 0, "magnetic_order_without_4f_moments": "none"}, "notes_on_the_results": {"notes": ["The second strongest line, at 1233 cm⁻¹, is 92% as strong as the strongest, so a small error could make them change places.", "The Born charges, as means over directions and each element's atoms, are 1.21 for K, 4.22 for Pr, 3.64 for P and −1.66 for O. A line's dipole needn't follow from the mean Born charges, since their principal values run from −3.51 to −0.85 for O."]}, "run_times": {"this_property": ["Our DFT code, r²SCAN DFPT Γ-point phonons, permittivity and Born charges with their ground state (36 atoms, 24 k-points): 40 min on 16 vCPUs (Intel Xeon)."]}}